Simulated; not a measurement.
{"material": "amorphous SiO₂/largely crystalline HfO₂ with an oxide layer of 50% Dy and 50% In, at 3.6×10¹⁴ cations/cm²", "family": "thinner and thicker dipole layers between amorphous silica and largely crystalline hafnia", "design": {"dopant": "Dy", "codopant": "In", "share": 50, "cations": 4}, "added_cations_1e14_per_cm2": {"Dy": 1.81, "In": 1.81}, "method": "Learned potentials made this structure. NEP89 quenched the two films, and PET-MAD relaxed them, and then, with every mass set to 25 u, melted the middle of the stack at 5000 K, held it at 3200 K for 4.5 ps, cooled it to 1400 K in 9 ps and then to 100 K, and relaxed it. r²SCAN in our DFT code at 500 eV (PAW, Γ point, dipole correction) then relaxed it for up to 12 steps, towards 0.12 eV/Å. Atoms tagged 0 stayed where the potentials put them, and those tagged 2 moved as one body. The undoped stacks' and crystalline oxides' values were calculated beforehand in our DFT code, with the same PAW files. A threshold shift is the vacuum step of a blank, which is the same stack with a layer of HfO₂, less this stack's. The learned potential is poor for open 4f shells, so it melted Y in place of Dy, and only the DFT relaxation tells the two apart. There Dy is trivalent, with its 4f electrons held in the core, so their levels are left out of the gap. The blank's layer has as many cations as this one. What HSE06 adds to the blank is taken from a blank with eight. No cell was tested for whether bonds still join the silica to the hafnia.", "check_against_measurements": "At this dose the method failed its check. With La, Al and Y, mean shifts from the blank were 0.165 V off, where predicting no shift gives 0.166, though the three came out in the measured order. From the stack with no layer, which wasn't the check's zero, they were 0.05 V off. The measured values were interpolated or scaled from other doses, and the other elements and quantities are unchecked at this one. Measured with Dy alone, in other stacks: about −0.25 V from a 1 nm cap, of which an unknown share reached the interface (Van Elshocht et al., Journal of Vacuum Science and Technology B 27, 209, 2009). No measured shift was compared for In.", "limits": "There is no silicon channel, gate metal or fixed charge, and the layer was put at the interface by hand. The potentials have no explicit long-range electrostatics. PET-MAD's energies favour large dipoles more than r²SCAN's do, so it probably exaggerates differences between layers. The slab's free faces can set its gap. The melt's height is fixed by an assumed volume for each oxide, which the added thickness mostly repeats.", "note": "This is one small glass. Its step scatters from glass to glass by 0.6 to 1.2 V, depending on the layer, so only the mean of many is a prediction. A state's shares are as our DFT code divides it among the atoms, and another division would give other shares.", "caution": "Some of these results are doubtful; see the notes after them.", "zero_of_the_shifts": "The blank only adds HfO₂ to HfO₂, which should shift nothing, yet its vacuum step lies 0.21 ± 0.05 V from that of the stack with no layer, for an unknown cause. So the zero of these shifts is unsure by about that much, and those from the blank were mostly more negative than the measured ones. This layer's mean shift is negative from the blank and positive from the stack with no layer, so the calculation doesn't show which way it moves a threshold.", "threshold_shift_of_all_cells_V": {"mean": -0.118, "standard_error": 0.064, "cells": 128, "mean_from_the_stack_with_no_layer": 0.095}, "r2SCAN": {"vacuum_step_hafnia_less_silica_eV": -1.47, "slab_gap_eV": 3.363, "highest_filled_state_shares": {"O": 0.94, "Si": 0.0, "Hf": 0.05, "Dy": 0.0, "In": 0.01}, "lowest_empty_state_shares": {"O": 0.5, "Si": 0.04, "Hf": 0.04, "Dy": 0.0, "In": 0.42}, "threshold_shift_V": -0.072, "largest_force_left_eV_per_angstrom": 0.096, "dopants": {"Dy": {"effective_coordination_number": 4.98, "oxygen_bond_angstrom": 2.312, "share_of_its_oxygens_on_Si": 0.25, "share_of_its_oxygens_on_Hf": 0.92}, "In": {"effective_coordination_number": 4.19, "oxygen_bond_angstrom": 2.105, "share_of_its_oxygens_on_Si": 0.44, "share_of_its_oxygens_on_Hf": 0.89}}, "Si_O_Si_bridges": 43, "oxygens_on_one_Si": 10, "O_O_bonds": 0}, "structure_from_the_learned_potentials": {"cell_angstrom": [10.5, 10.5, 28.0], "elements": "O Si Si Si O O O Si O O O O O O O Si O O Si Si O O Si O O Si O O Si O Si O Si O Si O O O Si O O O O O Si Si O O O Si O O O O Si O O Si O O O O O Si O Si O Si Si Si O O O O O Hf O Hf O O Hf Hf Hf Hf Hf O O O Hf O O O O Hf O Hf O O O O O O O O O O O O O Hf O Hf Hf O Hf Hf O O O O Hf Hf O O O Hf O O Hf O Hf Hf Hf O O O Hf O O O O Hf O O O O O O O O Dy In In Dy", "tags": "1110101001101010110001001000111010000111111011110110101010000101001110101111211111112121212222212212122212221221222111112111222111222211221221211111111111", "positions_angstrom": [[10.096, 6.826, 13.262], [7.583, 8.929, 10.287], [0.23, 8.113, 12.469], [6.634, 8.382, 7.493], [2.773, 2.778, 13.931], [3.826, 2.789, 8.808], [8.518, 10.208, 10.578], [9.465, 2.589, 8.26], [0.504, 2.255, 7.797], [8.292, 0.818, 15.572], [0.432, 7.975, 10.862], [0.215, 10.23, 7.754], [3.296, 0.374, 12.667], [9.564, 5.928, 6.073], [5.176, 2.306, 12.875], [0.152, 10.073, 6.119], [0.495, 3.321, 11.63], [6.521, 4.334, 11.719], [8.408, 1.641, 5.824], [4.251, 2.934, 7.268], [5.741, 6.997, 7.495], [3.817, 9.042, 16.972], [5.97, 5.375, 7.416], [7.142, 5.053, 6.352], [5.851, 6.67, 10.765], [5.689, 0.572, 6.086], [8.088, 7.968, 6.949], [10.138, 7.206, 8.384], [0.091, 1.986, 10.861], [1.85, 5.477, 12.318], [5.875, 5.082, 10.41], [8.391, 1.663, 7.459], [3.281, 3.579, 10.086], [6.766, 9.087, 8.935], [2.854, 0.858, 6.132], [1.548, 0.157, 5.459], [4.211, 0.313, 5.416], [1.172, 1.093, 9.981], [9.943, 7.04, 9.964], [5.988, 7.328, 13.391], [4.325, 4.726, 10.459], [7.729, 0.513, 13.058], [1.906, 4.379, 9.823], [4.683, 4.481, 6.969], [7.368, 10.487, 14.56], [3.161, 9.289, 12.896], [4.005, 8.361, 11.845], [9.365, 2.347, 9.847], [3.076, 2.492, 6.206], [6.025, 3.664, 13.17], [10.211, 5.554, 10.513], [6.43, 4.784, 8.851], [8.427, 7.533, 10.324], [9.149, 4.119, 7.864], [5.522, 7.783, 11.884], [2.651, 0.53, 7.742], [1.614, 8.756, 13.01], [9.586, 7.378, 6.85], [9.504, 0.503, 5.425], [8.792, 3.213, 5.425], [6.974, 1.133, 5.235], [3.14, 2.552, 11.311], [6.045, 9.573, 6.58], [3.582, 1.982, 12.755], [5.433, 1.809, 7.122], [8.686, 4.574, 6.37], [9.505, 9.154, 12.767], [8.934, 0.022, 12.118], [1.007, 4.776, 11.144], [1.196, 0.878, 8.376], [10.142, 1.044, 12.071], [10.424, 8.464, 5.953], [1.403, 4.698, 18.518], [10.272, 2.727, 14.315], [8.44, 2.561, 19.126], [9.923, 9.252, 18.542], [10.185, 1.236, 20.95], [0.892, 6.074, 17.094], [5.557, 0.262, 18.283], [4.769, 6.682, 15.856], [3.089, 3.559, 18.513], [10.26, 3.421, 18.607], [6.631, 9.158, 18.678], [3.86, 7.111, 17.711], [6.685, 5.015, 22.338], [9.55, 5.157, 17.628], [4.936, 8.967, 22.703], [4.862, 2.557, 19.108], [4.936, 7.599, 21.232], [1.452, 0.414, 15.292], [3.18, 3.765, 20.752], [6.684, 6.483, 20.944], [10.188, 3.764, 20.755], [10.184, 5.014, 22.341], [3.182, 1.235, 20.947], [8.698, 2.704, 15.366], [4.932, 3.718, 22.703], [1.437, 8.964, 22.704], [1.514, 4.528, 15.793], [10.184, 6.483, 20.948], [1.439, 2.284, 19.193], [1.437, 3.717, 22.715], [1.434, 0.906, 22.765], [8.434, 0.91, 22.764], [8.288, 10.386, 18.433], [8.431, 6.162, 22.762], [6.692, 3.762, 20.755], [4.936, 0.908, 22.757], [6.642, 5.516, 17.872], [4.935, 2.349, 21.231], [6.692, 9.012, 20.749], [6.665, 1.975, 18.366], [1.434, 7.598, 21.23], [1.433, 6.16, 22.762], [8.435, 7.601, 21.23], [5.849, 4.898, 16.178], [4.063, 4.96, 17.455], [5.047, 4.591, 14.149], [6.719, 8.196, 16.964], [8.354, 7.799, 19.11], [10.185, 10.261, 22.335], [1.381, 2.351, 15.441], [2.903, 2.157, 17.096], [10.009, 7.774, 17.105], [3.186, 6.484, 20.948], [6.687, 10.264, 22.334], [10.187, 9.013, 20.748], [3.716, 8.872, 14.346], [8.145, 6.614, 17.379], [5.816, 0.006, 14.972], [1.434, 2.351, 21.239], [8.437, 2.353, 21.237], [3.184, 10.26, 22.334], [8.44, 3.718, 22.714], [6.542, 8.98, 11.519], [6.73, 3.021, 16.708], [3.184, 5.013, 22.339], [6.688, 1.235, 20.944], [5.052, 7.785, 19.132], [4.936, 6.16, 22.765], [8.438, 8.967, 22.705], [5.528, 8.513, 15.252], [3.184, 9.012, 20.747], [2.013, 7.179, 18.418], [10.19, 2.53, 16.856], [1.178, 9.952, 18.054], [7.605, 5.955, 15.469], [1.999, 7.054, 15.679], [7.609, 8.867, 14.682], [7.35, 3.441, 14.052], [2.784, 5.313, 14.241], [1.987, 9.093, 15.781], [8.16, 7.093, 13.801], [3.15, 0.319, 18.353]]}, "structure_after_r2SCAN": {"cell_angstrom": [10.5, 10.5, 28.0], "elements": "O Si Si Si O O O Si O O O O O O O Si O O Si Si O O Si O O Si O O Si O Si O Si O Si O O O Si O O O O O Si Si O O O Si O O O O Si O O Si O O O O O Si O Si O Si Si Si O O O O O Hf O Hf O O Hf Hf Hf Hf Hf O O O Hf O O O O Hf O Hf O O O O O O O O O O O O O Hf O Hf Hf O Hf Hf O O O O Hf Hf O O O Hf O O Hf O Hf Hf Hf O O O Hf O O O O Hf O O O O O O O O Dy In In Dy", "tags": "1110101001101010110001001000111010000111111011110110101010000101001110101111211111112121212222212212122212221221222111112111222111222211221221211111111111", "positions_angstrom": [[10.13, 6.796, 13.206], [7.588, 8.875, 10.284], [0.275, 8.101, 12.467], [6.634, 8.382, 7.493], [2.977, 2.629, 13.895], [3.826, 2.789, 8.808], [8.542, 10.136, 10.576], [9.465, 2.589, 8.26], [0.504, 2.255, 7.797], [8.435, 0.63, 15.512], [0.45, 8.013, 10.848], [0.215, 10.23, 7.754], [3.459, 0.225, 12.665], [9.564, 5.928, 6.073], [5.321, 2.198, 12.689], [0.152, 10.073, 6.119], [0.528, 3.321, 11.602], [6.754, 4.29, 11.71], [8.408, 1.641, 5.824], [4.251, 2.934, 7.268], [5.741, 6.997, 7.495], [4.074, 8.778, 16.949], [5.97, 5.375, 7.416], [7.142, 5.053, 6.352], [5.86, 6.578, 10.733], [5.689, 0.572, 6.086], [8.088, 7.968, 6.949], [10.138, 7.206, 8.384], [0.077, 1.993, 10.854], [1.935, 5.407, 12.388], [5.97, 4.99, 10.44], [8.391, 1.663, 7.459], [3.342, 3.491, 10.15], [6.766, 9.087, 8.935], [2.854, 0.858, 6.132], [1.548, 0.157, 5.459], [4.211, 0.313, 5.416], [1.142, 1.074, 9.978], [9.982, 7.042, 9.968], [6.01, 7.167, 13.365], [4.475, 4.49, 10.665], [7.715, 0.406, 13.031], [2.041, 4.403, 9.894], [4.683, 4.481, 6.969], [7.432, 10.339, 14.531], [3.236, 9.153, 12.915], [4.032, 8.224, 11.83], [9.352, 2.359, 9.843], [3.076, 2.492, 6.206], [6.22, 3.498, 13.091], [10.321, 5.572, 10.519], [6.43, 4.784, 8.851], [8.443, 7.481, 10.319], [9.149, 4.119, 7.864], [5.55, 7.671, 11.874], [2.651, 0.53, 7.742], [1.688, 8.648, 13.028], [9.586, 7.378, 6.85], [9.504, 0.503, 5.425], [8.792, 3.213, 5.425], [6.974, 1.133, 5.235], [3.137, 2.371, 11.281], [6.045, 9.573, 6.58], [3.729, 1.833, 12.684], [5.433, 1.809, 7.122], [8.686, 4.574, 6.37], [9.614, 9.18, 12.796], [8.959, -0.022, 12.108], [1.088, 4.772, 11.179], [1.196, 0.878, 8.376], [10.09, 1.078, 12.058], [10.424, 8.464, 5.953], [1.625, 4.342, 18.504], [10.478, 2.556, 14.28], [8.71, 2.158, 19.029], [10.261, 8.82, 18.489], [10.47, 0.791, 20.858], [1.123, 5.732, 17.094], [5.898, -0.069, 18.196], [5.002, 6.452, 15.865], [3.332, 3.251, 18.446], [10.511, 3.037, 18.521], [6.954, 8.808, 18.602], [4.013, 6.842, 17.689], [6.97, 4.57, 22.246], [9.78, 4.767, 17.505], [5.221, 8.522, 22.611], [5.067, 2.168, 19.014], [5.221, 7.154, 21.14], [1.657, 0.156, 15.172], [3.466, 3.319, 20.66], [6.97, 6.037, 20.852], [10.473, 3.319, 20.664], [10.469, 4.568, 22.249], [3.468, 0.79, 20.855], [8.902, 2.508, 15.313], [5.217, 3.272, 22.611], [1.722, 8.518, 22.612], [1.738, 4.266, 15.774], [10.469, 6.038, 20.856], [1.725, 1.883, 19.095], [1.722, 3.271, 22.623], [1.719, 0.461, 22.673], [8.72, 0.465, 22.672], [8.674, 9.941, 18.389], [8.716, 5.716, 22.67], [6.977, 3.317, 20.663], [5.221, 0.463, 22.665], [6.906, 5.217, 17.797], [5.22, 1.904, 21.14], [6.977, 8.567, 20.657], [6.895, 1.699, 18.282], [1.719, 7.153, 21.138], [1.719, 5.715, 22.67], [8.72, 7.155, 21.138], [6.042, 4.655, 16.125], [4.273, 4.706, 17.447], [5.252, 4.395, 14.101], [7.015, 7.902, 16.874], [8.654, 7.377, 19.022], [10.47, 9.815, 22.244], [1.591, 2.077, 15.372], [3.164, 1.885, 16.996], [10.275, 7.41, 16.984], [3.472, 6.039, 20.856], [6.972, 9.818, 22.242], [10.472, 8.567, 20.656], [3.813, 8.683, 14.346], [8.397, 6.284, 17.25], [5.906, -0.137, 15.034], [1.719, 1.906, 21.147], [8.722, 1.908, 21.145], [3.469, 9.814, 22.242], [8.725, 3.273, 22.622], [6.557, 8.88, 11.523], [6.937, 2.78, 16.666], [3.469, 4.567, 22.247], [6.974, 0.789, 20.853], [5.327, 7.428, 19.034], [5.222, 5.715, 22.673], [8.723, 8.521, 22.614], [5.622, 8.347, 15.276], [3.469, 8.566, 20.655], [2.164, 6.87, 18.521], [10.444, 2.167, 16.78], [1.484, 9.601, 17.89], [7.796, 5.66, 15.356], [2.33, 6.788, 15.814], [7.648, 8.711, 14.579], [7.522, 3.177, 13.982], [2.992, 5.098, 14.228], [2.129, 8.85, 15.834], [8.175, 6.911, 13.718], [3.46, 0.08, 18.274]]}, "notes_on_the_results": {"known_limit": "Where our DFT code holds a lanthanide's 4f shell in the core, it uses pslibrary's PAW files with an added f projector. That projector was set by agreement with VASP, so a repeat in VASP isn't wholly independent. "}, "run_times": ["melt and quench of 2 cells with the learned potential PET-MAD, 64 runs (154 atoms): 1,740 to 5,097 s each on 4 vCPUs (AMD EPYC, Intel Xeon).", "r²SCAN relaxation in our DFT code, 128 runs (154 atoms): 79 to 1,364 s each on 16 vCPUs (AMD EPYC, Intel Xeon).", "HSE06 single point in our DFT code, 4 runs (154 atoms): 399 to 471 s each on 16 vCPUs (AMD EPYC)."]}